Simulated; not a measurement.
{"formula": "Cs2LiCr(CN)6", "space_group": "Fm-3m", "property": "electric field gradients and quadrupole couplings", "method": {"name": "r²SCAN", "program": "dft", "known_error": "In our tests on 74 crystals, none a known magnet or with a U, 83 quadrupole couplings lay typically 10% from the measured ones, but small ones can be far off, and in four salts with nearly degenerate d orbitals Fe's Mössbauer splittings were mostly 1.6 to 3 times too large."}, "notes": ["The gradients are for atoms at rest. Vzz is the tensor's principal value of largest size. A coupling is the size of eQVzz/h, for the isotope's tabulated quadrupole moment Q (Stone, IAEA, INDC(NDS)-0833, 2021).", "The gradients are those of the magnetic state, whose order, uneven filling of the orbitals or slight distortion can give a site a gradient or an asymmetry that the structure's symmetry forbids. Where it makes a site's atoms differ, the largest is given. An NQR line leaves out the hyperfine field of that order, which would split it.", "The remaining notes are on the crystal's structure and ground state.", "r²SCAN can choose the wrong magnetic order, or give one to a crystal that really has none."], "caution": "The crystal's structure or ground state is in some doubt; see the notes after the results.", "values": {"sites": {"Cs": {"Vzz_1e21_V_per_m2": 0.0}, "Li": {"Vzz_1e21_V_per_m2": 0.0}, "Cr": {"Vzz_1e21_V_per_m2": 0.006, "asymmetry": 0.0, "isotope": "53Cr", "quadrupole_coupling_size_MHz": 0.022, "highest_NQR_line_MHz": 0.011}, "C": {"Vzz_1e21_V_per_m2": -6.15, "asymmetry": 0.0}, "N": {"Vzz_1e21_V_per_m2": -9.1, "asymmetry": 0.0, "Vzz_axis": "along ⟨100⟩ (towards a neighbouring C)", "isotope": "14N", "quadrupole_coupling_size_MHz": 4.5, "highest_NQR_line_MHz": 3.37}}}, "structure": {"cell": {"a": 10.765}, "sites": [["Cs", "8c", 0.25, 0.25, 0.25], ["Li", "4a", 0, 0, 0], ["Cr", "4b", 0.5, 0.5, 0.5], ["C", "24e", 0.3106, 0, 0], ["N", "24e", 0.2026, 0, 0]], "relaxed_in": "r²SCAN", "starting_structure": "a calculated one from the Materials Project"}, "ground_state": {"method": "r²SCAN", "program": "dft", "energy_above_hull_meV_per_atom": 163, "magnetic_order": "antiferromagnetic"}, "notes_on_the_results": {"notes": ["Among the atoms of N, Vzz lies along 3 different directions.", "By Löwdin's projections, N's p orbital along the axis of Vzz holds 1.50 electrons, and the two across it 1.14 each on average. These counts move charge from anions to cations, so they compare only between sites with like neighbours, and to about 0.03 electron. In our tests such counts followed large changes of a gradient, but not always those of about 10%.", "The remaining notes are on the crystal's structure and ground state.", "Without a U, the gap in r²SCAN of a compound with moments on an open d shell can be several times too narrow."]}, "run_times": {"this_property": ["r²SCAN single point with electric field gradients (32 atoms, 64 k-points, spin-polarised): 20 s on 16 vCPUs (AMD EPYC).", "r²SCAN single point (32 atoms, 64 k-points, spin-polarised): 26 s on 16 vCPUs (AMD EPYC).", "Together these used 12 vCPU-minutes."]}}